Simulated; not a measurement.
{"formula": "CsAuCl3", "space_group": "I4/mmm", "property": "formation and cohesive energy", "units": {"formation energy": "eV per atom", "cohesive energy": "eV per atom"}, "notes": ["The measured volume is a single paper's, mostly at room temperature, and other papers' can differ from it by 1 or 2%.", "These energies are for 0 K, without zero-point motion, and without spin–orbit coupling unless their method names it.", "The starting structure is a measured one from the Crystallography Open Database, with 10 atoms in the primitive cell.", "A method without structure_from relaxed the crystal itself. Its time sums all of its runs on this crystal, with any search of magnetic orders. A method with structure_from starts from that ground state, whose runs its time leaves out, and so does one with relaxed_again_from, which then relaxes the crystal by its own method. Runs on elements and free atoms, which many crystals share, are mostly left out too. Machines differ, so like runs' times can differ severalfold. K-points are counted before symmetry."], "calculated": {"the local density approximation": [{"method": "LDA", "program": "our DFT code", "notes": ["Its PAW files were made for PBE, and in tests two programs' LDA formation energies typically differed by 0.01 eV per atom, and by 0.02 in oxides."], "values": {"formation energy": -1.254}, "vCPU_hours": 0.1, "longest_run": "Our DFT code, LDA relaxation (10 atoms, 75 k-points, 7 steps): 16 s on 4 vCPUs (Intel Xeon)"}], "GGAs": [{"method": "BLYP", "program": "our DFT code", "values": {"formation energy": -1.139}, "vCPU_hours": 0.093, "longest_run": "Our DFT code, BLYP relaxation (10 atoms, 75 k-points, 7 steps): 18 s on 4 vCPUs (Intel Xeon)"}, {"method": "PBE", "program": "VASP 6.6.1", "values": {"formation energy": -1.098}}, {"method": "PBE", "program": "our DFT code", "values": {"formation energy": -1.105}, "vCPU_hours": 0.12, "longest_run": "Our DFT code, PBE single point with band energies (10 atoms, 75 k-points, bands at 60 k-points): 20 s on 4 vCPUs (Intel Xeon)"}, {"method": "PBEsol", "program": "our DFT code", "values": {"formation energy": -1.117}, "vCPU_hours": 0.07, "longest_run": "Our DFT code, PBEsol single point with band energies (10 atoms, 75 k-points, bands at 62 k-points): 15 s on 4 vCPUs (Intel Xeon)"}, {"method": "PBEsol", "program": "VASP 6.6.1", "values": {"formation energy": -1.111}}, {"method": "revPBE", "program": "our DFT code", "values": {"formation energy": -1.051}, "vCPU_hours": 0.12, "longest_run": "Our DFT code, revPBE relaxation (10 atoms, 75 k-points, 6 steps): 20 s on 4 vCPUs (Intel Xeon)"}, {"method": "RPBE", "program": "our DFT code", "values": {"formation energy": -1.072}, "vCPU_hours": 0.096, "longest_run": "Our DFT code, RPBE relaxation (10 atoms, 75 k-points, 7 steps): 21 s on 4 vCPUs (Intel Xeon)"}], "GGAs with dispersion forces": [{"method": "BEEF-vdW", "program": "VASP 6.6.1", "values": {"formation energy": -1.209}}, {"method": "optB86b-vdW", "program": "VASP 6.6.1", "values": {"formation energy": -1.246}}, {"method": "optB88-vdW", "program": "VASP 6.6.1", "values": {"formation energy": -1.285}}, {"method": "PBE+D3", "program": "our DFT code", "values": {"formation energy": -1.169}, "vCPU_hours": 0.078, "longest_run": "Our DFT code, PBE+D3 single point with band energies (10 atoms, 75 k-points, bands at 7 k-points): 13 s on 4 vCPUs (AMD EPYC)"}, {"method": "rev-vdW-DF2", "program": "VASP 6.6.1", "values": {"formation energy": -1.211}}, {"method": "revPBE+D3", "program": "our DFT code", "values": {"formation energy": -1.141}, "vCPU_hours": 0.093, "longest_run": "Our DFT code, revPBE+D3 single point with band energies (10 atoms, 75 k-points, bands at 60 k-points): 22 s on 4 vCPUs (Intel Xeon)"}, {"method": "rVV10", "program": "VASP 6.6.1", "values": {"formation energy": -1.246}}, {"method": "vdW-DF-cx", "program": "VASP 6.6.1", "values": {"formation energy": -1.199}}, {"method": "vdW-DF2", "program": "VASP 6.6.1", "values": {"formation energy": -1.313}}, {"method": "vdW-DF3-opt2", "program": "VASP 6.6.1", "values": {"formation energy": -1.235}}], "meta-GGAs": [{"method": "LAK", "program": "VASP 6.6.1", "values": {"formation energy": -1.384}}, {"method": "MS2", "program": "VASP 6.6.1", "values": {"formation energy": -1.113}}, {"method": "revTPSS", "program": "VASP 6.6.1", "notes": ["In our tests this functional took one or more elements, which it isn't run on, to energies that seem too low by over 0.1 eV per atom. A compound could do the same."], "values": {"formation energy": -1.037}}, {"method": "r²SCAN", "program": "our DFT code", "values": {"formation energy": -1.274, "cohesive energy": 2.87}, "vCPU_hours": 0.1, "longest_run": "Our DFT code, r²SCAN single point with band energies (10 atoms, 75 k-points, bands at 28 k-points): 20 s on 4 vCPUs (Intel Xeon)"}, {"method": "r²SCAN", "program": "VASP 6.6.1", "values": {"formation energy": -1.267, "cohesive energy": 2.85}}, {"method": "r²SCAN", "program": "ABINIT 10.8.3", "values": {"formation energy": -1.257}}, {"method": "r²SCAN+D3", "program": "our DFT code", "values": {"formation energy": -1.308}, "vCPU_hours": 0.078, "longest_run": "Our DFT code, r²SCAN+D3 single point with band energies (10 atoms, 75 k-points, bands at 63 k-points): 17 s on 4 vCPUs (Intel Xeon)"}, {"method": "r²SCAN+D4", "program": "our DFT code", "values": {"formation energy": -1.298}, "vCPU_hours": 0.072, "longest_run": "Our DFT code, r²SCAN+D4 single point with band energies (10 atoms, 75 k-points, bands at 63 k-points): 29 s on 4 vCPUs (Intel Xeon)"}, {"method": "r²SCAN+rVV10", "program": "our DFT code", "values": {"formation energy": -1.32, "cohesive energy": 3.03}, "vCPU_hours": 0.094, "longest_run": "Our DFT code, r²SCAN+rVV10 relaxation (10 atoms, 3×3×3 k-mesh, 6 steps): 16 s on 4 vCPUs (Intel Xeon)"}, {"method": "r²SCAN-L", "program": "VASP 6.6.1", "notes": ["In our tests this functional took one or more elements, which it isn't run on, to energies that seem too low by over 0.1 eV per atom. A compound could do the same."], "values": {"formation energy": -1.239}}, {"method": "SCAN", "program": "VASP 6.6.1", "values": {"formation energy": -1.29}}, {"method": "r²SCAN+rVV10, corrected for spin–orbit coupling", "program": "our DFT code", "structure_from": "r²SCAN+rVV10", "spin_orbit_shift_from": {"formation energy": "r²SCAN+rVV10+SOC in our DFT code"}, "values": {"formation energy": -1.32}, "vCPU_hours": 0.04, "longest_run": "Our DFT code, r²SCAN+rVV10+SOC single point with band energies (10 atoms, 75 k-points, bands at 11 k-points): 9 s on 16 vCPUs (AMD EPYC)"}, {"method": "r²SCAN, corrected for spin–orbit coupling", "program": "our DFT code", "structure_from": "r²SCAN", "spin_orbit_shift_from": {"formation energy": "r²SCAN+SOC in our DFT code"}, "values": {"formation energy": -1.274}, "vCPU_hours": 0.084, "longest_run": "Our DFT code, r²SCAN+SOC single point with band energies (10 atoms, 75 k-points, bands at 12 k-points): 19 s on 16 vCPUs (Intel Xeon)"}], "hybrid functionals": [{"method": "B3LYP", "program": "our DFT code", "values": {"formation energy": -1.188}, "vCPU_hours": 0.45, "longest_run": "Our DFT code, B3LYP relaxation (10 atoms, 3×3×3 k-mesh, 6 steps): 40 s on 16 vCPUs (AMD EPYC)"}, {"method": "HSE06", "program": "our DFT code", "values": {"formation energy": -1.135}, "vCPU_hours": 0.61, "longest_run": "Our DFT code, HSE06 relaxation (10 atoms, 3×3×3 k-mesh, 6 steps): 53 s on 16 vCPUs (Intel Xeon)"}, {"method": "HSE06", "program": "VASP 6.6.1", "values": {"formation energy": -1.125}}, {"method": "HSE06+D3", "program": "our DFT code", "values": {"formation energy": -1.205}, "vCPU_hours": 0.39, "longest_run": "Our DFT code, HSE06+D3 relaxation (10 atoms, 3×3×3 k-mesh, 5 steps): 27 s on 16 vCPUs (Intel Xeon)"}, {"method": "HSEsol", "program": "our DFT code", "values": {"formation energy": -1.148}, "vCPU_hours": 1.2, "longest_run": "Our DFT code, HSEsol single point with band energies (10 atoms, 75 k-points, bands at 6 k-points): 3.1 min on 16 vCPUs (Intel Xeon)"}, {"method": "PBE0", "program": "our DFT code", "values": {"formation energy": -1.142}, "vCPU_hours": 0.57, "longest_run": "Our DFT code, PBE0 relaxation (10 atoms, 3×3×3 k-mesh, 6 steps): 52 s on 16 vCPUs (Intel Xeon)"}, {"method": "r²SCAN0", "program": "our DFT code", "values": {"formation energy": -1.264}, "vCPU_hours": 0.93, "longest_run": "Our DFT code, r²SCAN0 single point with band energies (10 atoms, 75 k-points, bands at 6 k-points): 1.9 min on 16 vCPUs (Intel Xeon)"}, {"method": "r²SCANh", "program": "our DFT code", "values": {"formation energy": -1.268}, "vCPU_hours": 0.57, "longest_run": "Our DFT code, r²SCANh single point with band energies (10 atoms, 75 k-points, bands at 2 k-points): 53 s on 16 vCPUs (Intel Xeon)"}, {"method": "HSE06, corrected for spin–orbit coupling", "program": "our DFT code", "structure_from": "HSE06", "spin_orbit_shift_from": {"formation energy": "r²SCAN+SOC in our DFT code"}, "values": {"formation energy": -1.135}, "vCPU_hours": 0.38, "longest_run": "Our DFT code, HSE06+SOC single point with band energies (10 atoms, 16 k-points, bands at 3 k-points): 68 s on 16 vCPUs (AMD EPYC)"}]}, "without_a_value": [{"methods": ["AM05 in VASP"], "why": "It ran, and gave no value of this that we count. Its report says: Elemental Cl couldn't be calculated in AM05, so there is no formation energy."}, {"methods": ["OFR2 in VASP"], "why": "Our set-up doesn't run it."}]}